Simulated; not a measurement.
{"formula": "NaAg2PS4", "space_group": "I-42m", "property": "effective masses", "method": {"name": "r²SCAN without spin–orbit coupling or phonons, as the bare bands' conductivity masses, averaged over each edge's carriers at 300 K", "program": "The DFT code and BoltzTraP2 26.3.1", "known_error": "In our tests against HSE06 with spin–orbit coupling, r²SCAN's mean masses were 8% off for the electrons of 12 semiconductors and 13% off for the holes of nine, which were mostly too light."}, "notes": ["A carrier's mass is the harmonic mean over directions.", "The distance to the next band is the least at one k-point, among the states within 0.1 eV of the edge.", "Coordinates of k are in the reciprocal axes of the conventional cell.", "The remaining notes are on the crystal's structure and ground state.", "r²SCAN puts Cu's and Ag's filled d levels too high, so such a compound's gap is typically 0.6 to 1.1 eV too narrow, and can close."], "values": {"electron_mass_mₑ": 0.29, "electron_masses_by_direction_mₑ": {"in the ab plane": 0.29, "along c": 0.28}, "electron_density_of_states_mass_mₑ": 0.28, "effective_density_of_conduction_states_at_300_K_per_cm3": 3.7e+18, "conduction_bottom_at": "Γ", "distance_to_the_next_conduction_band_eV": 0.94, "hole_mass_mₑ": 0.88, "hole_masses_by_direction_mₑ": {"in the ab plane": 1.1, "along c": 0.63}, "hole_density_of_states_mass_mₑ": 1.4, "effective_density_of_valence_states_at_300_K_per_cm3": 4.4e+19, "valence_top_at": "zone-boundary point k = (0.5, 0.5, 0)", "distance_to_the_next_valence_band_eV": 0.2}, "structure": {"cell": {"a": 6.134, "c": 9.545}, "sites": [["Na", "2a", 0, 0, 0], ["Ag", "4d", 0, 0.5, 0.25], ["P", "2b", 0, 0, 0.5], ["S", "8i", 0.1968, 0.1968, 0.3801]], "relaxed_in": "r²SCAN", "starting_structure": "a calculated one, made by putting other elements into a structure from the Materials Project or the Crystallography Open Database and relaxing it with the learned potential PET-OMat"}, "ground_state": {"method": "r²SCAN", "program": "dft", "energy_above_hull_meV_per_atom": 0, "magnetic_order": "none"}, "run_times": {"this_property": ["r²SCAN single point with band energies, 2 runs (8 atoms, 75 k-points): 10 s (bands at 36 k-points) and 11 s (bands at 40 k-points) on 4 vCPUs (Intel Xeon).", "r²SCAN single point with band energies, 4 runs (8 atoms, 75 k-points): from 10 s (bands at 224 k-points) to 18 s (bands at 254 k-points) on 16 vCPUs, summing to 54 s.", "BoltzTraP2, band interpolation and Boltzmann transport (8 atoms, 3 bands, 514 irreducible k-points): 18 s on 4 vCPUs (AMD EPYC).", "Together these used 17 vCPU-minutes."]}}